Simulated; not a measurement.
{"formula": "K2SBr6", "space_group": "Fm-3m", "property": "spin–orbit splittings at the band edges", "method": {"name": "r²SCAN with spin–orbit coupling", "program": "dft", "known_error": "In our tests on 11 semiconductors with no atom heavier than tellurium, r²SCAN's split-off energies were typically 5% under the measured ones (in Carrier and Wei, arXiv:cond-mat/0403409), while its gaps are usually too narrow, and its spin splittings have had only one test against measurement (Sakano et al., arXiv:1205.3005)."}, "notes": ["The bands, and so the gap, were made self-consistent with spin–orbit coupling, with no atom moved.", "The crystal has an inversion, which with time reversal keeps every level twofold, so no band's spins are split.", "The remaining notes are on the crystal's structure and ground state.", "The gap of a halide in r²SCAN+rVV10 is typically 25 to 35% too narrow, by our tests."], "values": {"r²SCAN_gap_without_the_coupling_eV": 1.4, "r²SCAN_gap_with_the_coupling_eV": 1.31, "valence_top_at": "Γ", "conduction_bottom_at": "L", "valence_split_off_energy_eV": 0.28, "valence_spin_splitting_meV": 0, "valence_spin_splitting_coefficient_α_eV_Å": 0, "conduction_spin_splitting_meV": 0, "conduction_spin_splitting_coefficient_α_eV_Å": 0}, "structure": {"cell": {"a": 10.194}, "sites": [["K", "8c", 0.25, 0.25, 0.25], ["S", "4a", 0, 0, 0], ["Br", "24e", 0.2445, 0, 0]], "relaxed_in": "r²SCAN+rVV10", "starting_structure": "a calculated one from the Alexandria database"}, "ground_state": {"method": "r²SCAN+rVV10", "program": "dft", "energy_above_hull_meV_per_atom": 22, "magnetic_order": "none"}, "notes_on_the_results": {"notes": ["Without the coupling, the valence edge at Γ is a threefold level. With it, the edge there is fourfold, counting spins, and a twofold level lies 276 meV lower, which is the split-off energy.", "Without the coupling, the conduction edge isn't a threefold level that lies clear of the other bands, so it gets no split-off energy."]}, "run_times": {"this_property": ["r²SCAN single point, 2 runs (9 atoms): 7 s (5×5×5 k-mesh) and 8 s (4×4×4 k-mesh) on 4 vCPUs (Intel Xeon).", "r²SCAN single point with band energies, 2 runs (9 atoms, 4×4×4 k-mesh): 6 s (bands at 5 k-points) and 12 s (bands at 21 k-points) on 4 vCPUs (Intel Xeon).", "r²SCAN+SOC single point with band energies (9 atoms, 4×4×4 k-mesh, with a search for the band edges over many further k-points): 8 s on 16 vCPUs (Intel Xeon).", "Together these used 4.3 vCPU-minutes."]}}